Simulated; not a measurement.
{"property": "core-level binding energies and their shifts (XPS)", "surface": "amorphous Si₃N₄ with 4.3 NH₂ and 4.3 NH per nm²", "species": "AlMe2(OiPr) (isopropoxodimethylaluminium), adsorbed whole. Its Al is bonded to 1 N of the surface. It accepts 2 hydrogen bonds.", "structure_from": "r²SCAN+rVV10 in our DFT code relaxed it, after a search with a learned potential. It's the lowest structure found in which the adsorbate stays whole, and its reactions, which may lead lower, weren't searched for. In that functional it lies at -1.98 eV from the clean slab and the free adsorbate.", "series": ["Core levels after adsorption of compounds of Al on amorphous Si₃N₄ with 4.3 NH₂ and 4.3 NH per nm², changing the ligands"], "slab": "The slab was cut from a glass that learned NEP potentials quenched from the melt, and that r²SCAN+rVV10 relaxed to zero stress. Its lower part is held, and the cut bonds there are capped with H. The learned PET-MAD-S 1.6 annealed both the glass and the slab's top, and r²SCAN+rVV10 then chose among several forms. Here its cell has 31 Si, 46 N, 41 H, Al, 5 C and O in all, on 1.16 nm², which makes 0.86 of the added species per nm². This is one patch of 1.2 nm² of one glass, whose sites differ from each other and from other patches'. Its top has tetrahedra that share an edge, which may be unusually reactive. The clean face is metastable, as a rearranged form of a slab of 105 atoms lies about 2.9 eV lower in r²SCAN+rVV10.", "definition": "A binding energy is the energy that takes one electron out of that atom's core shell, with the other electrons relaxed and the nuclei held, as in the main line of an X-ray photoelectron spectrum (XPS). It counts from the clean face's vacuum level, with the substrate's own lines held where they are on the clean face, as spectra are aligned in practice. A measured spectrum counts from the sample's Fermi level, and so lies several eV lower, so it's the distances between the lines here, the substrate's included, that compare with one. A shift is this line less the other, so that a positive one is a higher binding energy. Its initial-state part is the change in the depth of the shell's Kohn–Sham level without a hole, and its final-state part is the rest, which is negative where the hole is better screened. Satellites, multiplets and vibrations are left out.", "method": "Plane-wave PAW DFT in VASP 6.6.1, in r²SCAN, HSE06 and PBEsol, all on that one structure, with a cutoff of 450 eV, real-space projectors, Gaussian smearing of 0.05 eV, the Γ point, and the Coulomb kernel cut off across the vacuum. The PAW files are Si_GW, N_GW, H, Al_GW, C and O. Each energy is the difference of two self-consistent total energies, with and without the hole (ΔSCF). The hole is spherical and has no spin, and the rest of the core is frozen. The runs have no spin. The electron leaves the slab. Our own classical correction turns the thin slab, with a hole in every cell, into a thick solid with one hole. It treats the hole as a charge in a layered dielectric (after Komsa and Pasquarello, Phys. Rev. Lett. 110, 095505, 2013), whose permittivity is the slab's own answer to a field in r²SCAN. With a hole the bands' fillings are held, with few or no empty bands, so VASP's warnings of too few bands and of their order are expected. The energy is minimised until a step gains under 3 meV, or for at most 16 steps (twice, if those still gain over 30), in PBEsol from the ground state's orbitals, and then in each other functional from the last one's. That aims at the state which grows out of the ground state, though where the hole pulls an empty level down, electrons can drift into it. Charges are Bader's, from critic2, and count the hole's own. They're only a rough guide to a shift, since a hole makes its atom's basin swell, and the border between two atoms of one element moves easily. So a species' gain of Bader electrons overstates what the hole draws from the slab, most of all where its atom is bonded to the surface. A bond here is a distance within about 0.4 Å of the sum of two covalent radii.", "scale": "The calculation gives only differences, so each functional is made to match one measured line of each element, which no shift depends on: Al 2p3/2 at 72.7 eV from the Fermi level in aluminium (as given by Preobrajenski et al., 2021), with HSE06 made to match r²SCAN on AlCl3 gas instead; O 1s at 539.9 eV in H2O gas (as given by Ozaki et al., 2016); C 1s at 290.84 eV in CH4 gas (as given by Wang and Chong, 2025); N 1s at 405.52 eV in NH3 gas (as given by Jana and Herbert, 2023); Si 2p3/2 at 107.1 eV in SiH4 gas (our estimate from the 107.3 eV that Ozaki et al., 2016 give for Si 2p, which we take for the doublet's centre). ", "known_errors": "Our lab check was on OH, water and small molecules on oxides, half of them on TiO₂. r²SCAN missed 14 measured shifts between two lines of one element in one sample by 0.30 eV on average, or 11% of their mean size (HSE06 by 0.31 eV and PBEsol by 0.29 eV), and by 1.1 at most, and had the right sign in 14 of the 14 of 0.2 eV or more. It missed 4 distances between lines of unlike elements by 0.34 eV on average, or 0.16% (HSE06 by 0.26 eV and PBEsol by 0.53 eV), and by 0.5 at most. That met our own marks. It had no case like this one, with such a species on this sort of substrate, so these values' errors may be larger. The scale of Al is set in a metallic crystal, and carries over to other materials less well. On such scales r²SCAN's binding energies of gases were off from measurements by -0.1 to +0.1 eV for Sn, -1.2 to -0.3 eV for Ti, -1.1 to -0.3 eV for Cr, +0.3 to +0.4 eV for Fe and +0.2 to +0.9 eV for Co (at most 0.3%), and no other element was tested. A distance between such a line and another element's has that error too, and shifts between like compounds should be surer. On the molecules by which we chose the PAW files, r²SCAN's shifts differed on average from those of all-electron PySCF, whose whole core relaxes, by 0.15 eV for Al (6%; 6 molecules; 0.09 eV in the final-state part alone), 0.03 eV for O (2%; 8 molecules; 0.05 eV in the final-state part alone), 0.05 eV for C (1%; 10 molecules; 0.03 eV in the final-state part alone), 0.04 eV for N (1%; 8 molecules; 0.02 eV in the final-state part alone) and 0.18 eV for Si (7%; 6 molecules; 0.11 eV in the final-state part alone). In tests on a few insulators and semiconductors, a line moved by 0.03 eV on average and 0.16 at most with the holes twice as far apart, at the same coverage (21 holes, in PBEsol); by 0.03 eV on average and 0.10 at most with a thicker slab (9 holes, in PBEsol); by 0.01 eV on average and 0.08 at most with a finer k-mesh (15 holes, in PBEsol); by 0.03 eV on average and 0.13 at most with a cutoff of 600 eV and exact projectors (9 holes, in r²SCAN). Between our thin slabs of one compound, the distance of the substrate's own lines from each other varies by up to about 0.4 eV (0.7 in SrTiO₃). No shift of a surface species from a free molecule was checked against measurements, and such a one also has the error of the face's vacuum level. The lines are for this coverage, and include the field of the species in the other cells. In three PBEsol tests outside metals, a quarter of the coverage moved a line by 0.14 to 0.37 eV, or 14 to 27% of the species' change to the vacuum level. A line also depends on its structure: bonds 0.02 Å shorter moved one molecule's Hf 4f by 0.22 eV.", "substrate": {"about": "Its own lines are of a hole on one atom near the clean slab's middle, which is only 5 Å under its outermost atoms, moved by their initial-state shifts to the mean of that element's atoms there.", "binding_energy_eV": {"Si 2p3/2": {"r²SCAN": 105.23, "HSE06": 105.27, "PBEsol": 105.11}, "N 1s": {"r²SCAN": 401.02, "HSE06": 401.07, "PBEsol": 401.17}}, "standard_deviation_of_those_atoms'_levels_in_r²SCAN_eV": {"Si": 0.29, "N": 0.36}, "electronic_permittivity_in_the_slab's_middle_in_r²SCAN": 4.1, "change_of_the_vacuum_level_from_the_clean_face's_in_r²SCAN_eV": 0.7}, "lines": [{"line": "Al 2p3/2", "atom": "Al1", "which_is": "Al in AlMe2(OiPr), bonded to O and 2 C, and to N of the surface", "atoms_like_it_with_itself": 1, "bond_lengths_ang": {"O": [1.77], "C": [1.97, 1.97], "surface N": [2.02]}, "height_over_the_clean_face's_outermost_heavy_atom_ang": 0.6, "binding_energy_eV": {"r²SCAN": 76.85, "HSE06": 76.77, "PBEsol": 76.74}, "shifts": [{"from": "free AlMe2(OiPr)'s Al bonded to O and 2 C", "eV": {"r²SCAN": -2.59, "HSE06": -2.66, "PBEsol": -2.64}, "initial-state_part_in_r²SCAN_eV": -1.36, "final-state_part_in_r²SCAN_eV": -1.23}], "in_r²SCAN": {"bader_charge_without_and_with_the_hole_e": [2.36, 2.55], "species'_gain_of_bader_electrons_with_the_hole": 0.2, "correction_for_the_hole's_images_already_included_eV": 2.72}}, {"line": "O 1s", "atom": "O2", "which_is": "O in AlMe2(OiPr), bonded to C and Al", "atoms_like_it_with_itself": 1, "bond_lengths_ang": {"C": [1.42], "Al": [1.77]}, "hydrogen_bonds": ["accepted from N, 2.10 Å from the H", "accepted from N, 2.04 Å from the H"], "height_over_the_clean_face's_outermost_heavy_atom_ang": 0.6, "binding_energy_eV": {"r²SCAN": 534.72, "HSE06": 534.65, "PBEsol": 534.84}, "shifts": [{"from": "free AlMe2(OiPr)'s O bonded to C and Al", "eV": {"r²SCAN": -2.08, "HSE06": -2.09, "PBEsol": -2.08}, "initial-state_part_in_r²SCAN_eV": -1.01, "final-state_part_in_r²SCAN_eV": -1.07}], "in_r²SCAN": {"bader_charge_without_and_with_the_hole_e": [-1.38, -0.79], "species'_gain_of_bader_electrons_with_the_hole": 0.11, "correction_for_the_hole's_images_already_included_eV": 2.77}}, {"line": "C 1s", "atom": "C3", "which_is": "C in AlMe2(OiPr), bonded to 3 H and Al", "atoms_like_it_with_itself": 2, "bond_lengths_ang": {"H": [1.09, 1.1, 1.1], "Al": [1.97]}, "height_over_the_clean_face's_outermost_heavy_atom_ang": 2.1, "binding_energy_eV": {"r²SCAN": 287.43, "HSE06": 287.45, "PBEsol": 287.51}, "shifts": [{"from": "free AlMe2(OiPr)'s C bonded to 3 H and Al", "eV": {"r²SCAN": -2.15, "HSE06": -2.16, "PBEsol": -2.17}, "initial-state_part_in_r²SCAN_eV": -1.24, "final-state_part_in_r²SCAN_eV": -0.91}], "in_r²SCAN": {"bader_charge_without_and_with_the_hole_e": [-0.66, -1.33], "species'_gain_of_bader_electrons_with_the_hole": 0.08, "range_of_the_like_atoms'_initial-state_shifts_from_this_one_eV": [0.0, 0.16], "correction_for_the_hole's_images_already_included_eV": 2.94}}, {"line": "C 1s", "atom": "C4", "which_is": "C in AlMe2(OiPr), bonded to H, O and 2 C", "atoms_like_it_with_itself": 1, "bond_lengths_ang": {"H": [1.1], "O": [1.42], "C": [1.52, 1.52]}, "height_over_the_clean_face's_outermost_heavy_atom_ang": 1.8, "binding_energy_eV": {"r²SCAN": 290.18, "HSE06": 290.21, "PBEsol": 290.2}, "shifts": [{"from": "free AlMe2(OiPr)'s C bonded to H, O and 2 C", "eV": {"r²SCAN": -1.72, "HSE06": -1.73, "PBEsol": -1.74}, "initial-state_part_in_r²SCAN_eV": -0.78, "final-state_part_in_r²SCAN_eV": -0.94}], "in_r²SCAN": {"bader_charge_without_and_with_the_hole_e": [0.6, -0.54], "species'_gain_of_bader_electrons_with_the_hole": 0.09, "correction_for_the_hole's_images_already_included_eV": 2.89}}, {"line": "C 1s", "atom": "C5", "which_is": "C in AlMe2(OiPr), bonded to 3 H and C", "atoms_like_it_with_itself": 2, "bond_lengths_ang": {"H": [1.09, 1.09, 1.09], "C": [1.52]}, "height_over_the_clean_face's_outermost_heavy_atom_ang": 1.5, "binding_energy_eV": {"r²SCAN": 288.44, "HSE06": 288.45, "PBEsol": 288.43}, "shifts": [{"from": "free AlMe2(OiPr)'s C bonded to 3 H and C", "eV": {"r²SCAN": -1.86, "HSE06": -1.85, "PBEsol": -1.89}, "initial-state_part_in_r²SCAN_eV": -0.83, "final-state_part_in_r²SCAN_eV": -1.03}], "in_r²SCAN": {"bader_charge_without_and_with_the_hole_e": [-0.01, -1.1], "species'_gain_of_bader_electrons_with_the_hole": 0.08, "range_of_the_like_atoms'_initial-state_shifts_from_this_one_eV": [0.0, 0.18], "correction_for_the_hole's_images_already_included_eV": 2.84}}, {"line": "N 1s", "atom": "N6", "which_is": "surface N bonded to 2 H and Si, and to Al of the species", "atoms_like_it_with_itself": 1, "bond_lengths_ang": {"H": [1.02, 1.02], "Si": [1.82], "species Al": [2.02]}, "height_over_the_clean_face's_outermost_heavy_atom_ang": -0.9, "binding_energy_eV": {"r²SCAN": 403.43, "HSE06": 403.46, "PBEsol": 403.35}, "shifts": [{"from": "the substrate's own line", "eV": {"r²SCAN": 2.41, "HSE06": 2.39, "PBEsol": 2.19}, "initial-state_part_in_r²SCAN_eV": 1.71, "final-state_part_in_r²SCAN_eV": 0.7}], "in_r²SCAN": {"bader_charge_without_and_with_the_hole_e": [-1.7, -1.5], "correction_for_the_hole's_images_already_included_eV": 2.49}}], "agreement_of_the_functionals": {"shifts_whose_sign_they_agree_on": 6, "shifts_whose_sign_they_disagree_on": 0, "their_mean_span": "0.07 eV, or 3% of the shifts' mean size"}, "clean_face's_top_atoms'_binding_energies_in_r²SCAN_eV": ["N bonded to 2 H and Si, 1.0 Å deep: 402.50", "N bonded to H and 2 Si, 2.2 Å deep: 401.38", "N bonded to 3 Si, 3.2 Å deep: 400.43", "N bonded to 3 Si, 3.0 Å deep: 401.13"], "structure": {"about": "In Å, with z along the outward normal. The atoms with lines are numbered, and the rest of the species and the slab's nearest atoms follow.", "cell_ang": [[10.728, 0.0, 0.0], [0.593, 10.854, 0.0], [0.0, 0.0, 23.0]], "atoms": ["Al1 0.00 0.00 0.00", "O2 0.56 -1.68 0.06", "C3 -1.07 0.51 1.58", "C4 0.89 -2.36 1.26", "C5 1.21 -3.81 0.94", "N6 -1.43 0.16 -1.42", "C 1.47 1.20 -0.54", "H 1.90 0.91 -1.50", "H 2.25 1.12 0.22", "H 1.18 2.25 -0.61", "H -1.52 1.50 1.48", "H -0.50 0.53 2.51", "H -1.91 -0.19 1.75", "C 2.05 -1.68 1.97", "H 2.30 -2.21 2.90", "H 1.81 -0.65 2.23", "H 2.93 -1.68 1.33", "H 0.02 -2.34 1.94", "H 0.39 -4.28 0.39", "H 2.10 -3.86 0.31", "H 1.39 -4.38 1.85", "H -1.56 1.17 -1.56", "H -2.26 -0.15 -0.91", "Si -1.49 -0.59 -3.07", "H -1.26 -2.59 -0.09", "H 3.44 2.28 -1.04", "H 2.32 -1.95 -1.06", "H 2.15 -0.81 -2.93", "N 2.07 1.47 -4.16", "N -0.61 -4.83 -2.09", "H 3.85 -1.24 -1.26", "N -0.73 -2.12 -2.86", "N -0.64 0.53 -4.11", "N -3.16 -0.70 -3.54", "N 3.22 -1.98 -1.53", "H -2.01 3.38 -0.74", "N -2.11 -2.85 -0.60", "N 0.09 3.17 -3.26", "H 2.88 4.33 -1.97", "N 1.70 -1.03 -3.81", "N 4.16 2.93 -1.34", "H -3.83 -1.68 -0.92", "Si 1.76 3.13 -3.77", "H -2.66 -3.49 -0.04", "H 4.92 5.86 -1.67"]}, "run_times": ["the ground state of a slab in VASP, in PBEsol and then r²SCAN and then HSE06, with its answer to a field (125 atoms): 1,108 s on 16 vCPUs (Intel Xeon).", "a core hole of a slab in VASP, in PBEsol and then r²SCAN and then HSE06, 6 runs (125 atoms): 301 to 533 s each on 16 vCPUs (AMD EPYC, Intel Xeon)."]}